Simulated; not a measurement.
{"formula": "LiRhAl2", "space_group": "Fm-3m", "property": "plasma frequency and Fermi velocity", "method": {"name": "r²SCAN", "program": "The DFT code and BoltzTraP2 26.3.1", "known_error": "In our tests on 28 metals, its plasma frequencies missed the measured ones by 13% in the median and were mostly too high, most of all in the magnets Fe and FeSn, at 1.7 and 2.6 times the measured."}, "notes": ["BoltzTraP2 interpolated the bands from 145 irreducible k-points. The sums over the Fermi surface are at 300 K, without spin–orbit coupling. The plasma frequency is Drude's, unscreened. All electrons are taken to have one mean free path λ, which isn't calculated. Correlations that make electrons heavier are left out."], "structure": {"cell": {"a": 5.993}, "sites": [["Li", "4a", 0, 0, 0], ["Rh", "4b", 0.5, 0.5, 0.5], ["Al", "8c", 0.25, 0.25, 0.25]], "relaxed_in": "r²SCAN", "starting_structure": "a measured one from the Crystallography Open Database"}, "values": {"plasma_frequency_eV": 7.39, "rms_fermi_velocity_1e5_m_per_s": 8.99, "resistivity_times_mean_free_path_1e-16_ohm_m2": 8.32}, "ground_state": {"method": "r²SCAN", "program": "dft", "energy_above_hull_meV_per_atom": 0, "magnetic_order": "none"}, "run_times": {"this_property": ["r²SCAN single point with band energies, 3 runs (4 atoms, 9×9×9 k-mesh): from 3 s (bands at 56 k-points) to 7 s (bands at 320 k-points) on 4 vCPUs (AMD EPYC), summing to 14 s.", "BoltzTraP2, band interpolation and Boltzmann transport, 2 runs (4 atoms, 3 bands): 7 s (56 irreducible k-points) and 7 s (145 irreducible k-points) on 4 vCPUs (AMD EPYC).", "Together these used 1.9 vCPU-minutes."]}}